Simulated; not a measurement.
{"formula": "SrCa5Bi6", "space_group": "P2/m", "property": "plasma frequency and Fermi velocity", "method": {"name": "r²SCAN+rVV10", "program": "The DFT code and BoltzTraP2 26.3.1", "known_error": "In our tests on 28 metals, its plasma frequencies missed the measured ones by 13% in the median and were mostly too high, most of all in the magnets Fe and FeSn, at 1.7 and 2.6 times the measured."}, "notes": ["BoltzTraP2 interpolated the bands from 3323 irreducible k-points. The sums over the Fermi surface are at 300 K, without spin–orbit coupling. The plasma frequency is Drude's, unscreened. All electrons are taken to have one mean free path λ, which isn't calculated. Correlations that make electrons heavier are left out."], "values": {"plasma_frequency_eV": 3.82, "rms_fermi_velocity_1e5_m_per_s": 7.95, "resistivity_times_mean_free_path_1e-16_ohm_m2": 28.6, "lowest_plasma_frequency_eV": 2.37, "highest_plasma_frequency_eV": 5.53, "resistivity_times_mean_free_path_along_best_axis_1e-16_ohm_m2": 14.1, "resistivity_times_mean_free_path_along_worst_axis_1e-16_ohm_m2": 61.8}, "structure": {"cell": {"a": 5.592, "b": 8.029, "c": 8.429, "beta": 99.49}, "sites": [["Sr", "1a", 0, 0, 0], ["Ca", "1b", 0, 0.5, 0], ["Ca", "2m", 0.3565, 0, 0.673], ["Ca", "2n", 0.3558, 0.5, 0.6746], ["Bi", "2j", 0.5, 0.2569, 0], ["Bi", "4o", 0.1455, 0.2517, 0.3549]], "relaxed_in": "r²SCAN+rVV10", "starting_structure": "a calculated one from the Alexandria database"}, "ground_state": {"method": "r²SCAN+rVV10", "program": "dft", "energy_above_hull_meV_per_atom": 81, "magnetic_order": "none"}, "notes_on_the_results": {"notes": ["The plasma frequency is 5.53 eV along b, 2.73 at 21° from the normal to the bc plane and 2.37 at 10° from [10−1], with a root mean square of 3.82. On their own k-mesh, these sums have 0.27 states per eV and atom at the Fermi level.", "The resistivity times λ is 14.1 × 10⁻¹⁶ Ω m² along b, 55.9 at 3° from the normal to the bc plane and 61.8 at 3° from c, with a harmonic mean of 28.6."]}, "run_times": {"this_property": ["r²SCAN+rVV10 single point with band energies, 10 runs (12 atoms, 126 k-points): from 12 s (bands at 165 k-points) to 99 s (bands at 1,200 k-points) on 16 vCPUs, summing to 6.5 min.", "BoltzTraP2, band interpolation and Boltzmann transport, 4 runs (12 atoms, 7 bands): from 8 s (70 irreducible k-points) to 18 s (1,200 irreducible k-points) on 4 vCPUs (AMD EPYC), summing to 45 s.", "BoltzTraP2, band interpolation and Boltzmann transport (12 atoms, 7 bands, 3,323 irreducible k-points): 30 s on 32 vCPUs (AMD EPYC).", "Together these used 2.0 vCPU-hours."]}}